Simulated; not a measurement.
{"formula": "BaWO4", "space_group": "P2_1/c", "property": "point defect", "of": {"defect": "F on O's site", "site": ["O", "4e", 0.1437, 0.7515, 0.7056]}, "method": {"name": "HSE06 supercell at one k-point, with the atoms held where r²SCAN left them after a search in PBEsol, and corrected for its size", "program": "VASP 6.6.1, with our DFT code for the band gap and the permittivities, and pydefect 0.10.1 for the correction", "known_error": "Twenty donors' levels were 0.13 eV from measured ones on average, but the eight deeper than 0.1 eV were 0.3 off and the worst 1.2."}, "notes": ["Each charge's spin was chosen at a k-point that splits degenerate levels, and in PBEsol unless another came close there, so a higher one may be the true one. Only the nearest neighbours are listed, so longer bonds may be left out.", "In such a compound of W, HSE06's gap may be too wide as well as too narrow, and the levels' depths err with it.", "The remaining notes are on the crystal's structure and ground state.", "A real form can lie above another if it is made at high pressure or temperature. DFT can also misrank two forms, as r²SCAN puts rutile above anatase, and hcp Co above bcc.", "In a wide-gap oxide of Ti, V, Nb, Ta, Mo or W, the gap in r²SCAN is typically 0 to 15% below the measured edge of absorption, by our tests."], "caution": "Some of these results are doubtful; see the notes after them.", "structure": {"cell": {"a": 7.513, "b": 7.168, "c": 14.758, "beta": 116.23}, "sites": [["Ba", "4e", -0.0002, 0.1539, 0.1574], ["Ba", "4e", 0.4969, 0.5633, 0.8536], ["W", "4e", 0.0112, 0.1563, 0.4186], ["W", "4e", 0.4269, 0.5546, 0.5838], ["O", "4e", 0.1237, 0.0736, 0.5746], ["O", "4e", 0.1437, 0.7515, 0.7056], ["O", "4e", 0.1606, 0.1358, 0.974], ["O", "4e", 0.1779, 0.0232, 0.3875], ["O", "4e", 0.2235, 0.7264, 0.5465], ["O", "4e", 0.3797, 0.0856, 0.1718], ["O", "4e", 0.374, 0.1885, 0.83], ["O", "4e", 0.4223, 0.635, 0.4464]], "relaxed_in": "r²SCAN", "starting_structure": "a calculated one from the Materials Project"}, "values": {"host_band_gap_eV": 5.13, "stable_charges": null, "transition_levels": [{"charges": "+1/0", "above_valence_band_eV": 3.72, "below_conduction_band_eV": 1.42}, {"charges": "0/-1", "above_valence_band_eV": null, "below_conduction_band_eV": null}]}, "ground_state": {"method": "r²SCAN", "program": "our DFT code", "energy_above_hull_meV_per_atom": 35, "magnetic_order": "none"}, "notes_on_the_results": {"notes": ["Charges from +1 to −1 were calculated, in a supercell of 96 atoms whose images lie 10.4 Å apart. There, at one mean-value k-point, away from Γ, VASP relaxed 13 defect structures with PBEsol, and then, with r²SCAN, the best at each charge that the defect held. A relaxation stops, often at its first step in the second functional, once it is predicted to gain under 4 meV more in the first or 8 meV in the second, and that gain is counted. One that runs out of steps may have up to 50 meV left. The size correction (after Kumagai and Oba) uses a static permittivity of 13.5 to 18.4 by axis. Of three sites it is on the one that is lowest at a charge of +1, by 0.17 and 0.17 eV in PBEsol. Its other charges were started only there, and on another site its levels may differ. Of the eight sites that O has, only three were calculated.", "VASP then ran HSE06 on three of the defect's structures and on the perfect cell, with the atoms held. Those are the states that were stable in r²SCAN or might become so, and the hybrid hasn't tested any other charge. The valence-band top is the perfect cell's highest level, moved by r²SCAN's step from its k-point to the true top, and the gap of 5.1 eV is HSE06's by our DFT code. These values leave out spin–orbit coupling, which narrows the ground state's gap by 0.06 eV.", "The study in r²SCAN has these doubts. At a charge of −1, but for the move of the conduction-band bottom to HSE06's, electrons are bound hardly more deeply than in the perfect crystal, if at all, and may lie on the host. So that charge isn't counted. Whether a charge more negative than 0 is stable isn't known, since that turns on an energy that this method can't give. The hybrid ran only on its structures, so a level beside a charge of −1 isn't settled here either.", "As the Fermi level rises through the gap, the defect's charge seems to go from +1 to 0, then −1. (+1/0) lies 3.72 eV above the valence-band top and 1.42 eV below the conduction-band bottom. (0/−1) isn't settled, and came out 4.70 eV above the valence-band top and 0.44 eV below the conduction-band bottom.", "Counting from the valence-band top, the study from r²SCAN's energies, in the same gap, has (+1/0) at 3.82 eV; (0/−1) at 4.57 eV. Not all of that study's levels are settled.", "At a charge of +1, it has 1 W at 2.05 Å and 2 Ba at 2.78 to 2.94 Å, where O had 1 W at 1.81 Å and 2 Ba at 2.76 to 2.92 Å. At a charge of 0, with one unpaired electron and 79% of the atoms' spin on one W, it has 1 W at 2.14 Å and 3 Ba at 2.71 to 2.87 Å, where O had 1 W at 1.81 Å and 2 Ba at 2.76 to 2.92 Å, and lies 0.3 Å off the site. At a charge of −1, with two unpaired electrons and 55% of the atoms' spin on one W, it has 1 W at 2.17 Å, 1 O at 2.64 Å and 3 Ba at 2.66 to 2.82 Å, where O had 1 W at 1.81 Å, 1 O at 2.67 Å and 2 Ba at 2.76 to 2.92 Å, and lies 0.3 Å off the site.", "At a charge of −1, HSE06 leaves a force of 0.8 eV/Å, net of any in the perfect cell, on an atom, so that state might gain up to some tenths of an eV by relaxing.", "The remaining notes are on the crystal's structure and ground state.", "The crystal lies 35 meV per atom above another structure of this formula, one from the Materials Project in space group I4_1/a."]}, "run_times": {"this_property": ["Our DFT code, r²SCAN single point (48 atoms, 18 k-points): 12 s on 16 vCPUs (AMD EPYC).", "Our DFT code, HSE06 single point with band energies (48 atoms, 8 k-points, bands at 1 k-point): 2.3 min on 32 vCPUs (AMD EPYC).", "Our DFT code, r²SCAN single point with band energies (48 atoms, 32 k-points, bands at 4 k-points): 16 s on 16 vCPUs (AMD EPYC).", "Our DFT code, r²SCAN DFPT Γ-point phonons, permittivity and Born charges with their ground state (48 atoms, 18 k-points, further k-points of its own for the field's response): 4.6 min on 16 vCPUs (AMD EPYC).", "pydefect, finite-size charge corrections, 14 runs: 2 to 4 s each on 4 vCPUs, summing to 37 s.", "Its runs, timed or not, include those on the perfect crystal, and the semilocal search for the defect's structures."]}}